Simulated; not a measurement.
{"material": "amorphous As₃₇Te₃₅Se₂₈", "family": "selector and phase-change alloys", "design": {"base": "As", "second": "Te", "second_percent": 35, "third": "Se", "third_percent": 28, "fourth": null, "fourth_percent": 0}, "nominal_atomic_percent": {"As": 37.0, "Se": 28.0, "Te": 35.0}, "method": "One cell of this glass, which learned potentials quenched from the melt and DFT then relaxed. One cell's values scatter about the glass's. The melts were cooled under a load, which was chosen to bring six trial glasses near their measured densities. So fast a quench leaves more disorder than a real glass has, and the composition may really crystallise or unmix. VASP then calculated the cells in r²SCAN+rVV10 at one k-point, without spin. A cell counts as relaxed if no force is over 0.15 eV/Å. A learned potential proposes how the ions follow a strain or a field, and directions in which it slides are pinned. That can leave one cell's modulus a fifth too high. The moduli are Voigt's averages, an upper bound. Neighbours are counted within 0.4 Å of the sum of their covalent radii but not across four-membered rings, and their means are over the atoms. The mean bond length averages each kind of bond's median. The formation energy is from the elements' crystals and molecules, whose runs had their own cutoff and k-meshes, with no correction. The electrons' responses are plain r²SCAN's. The spectrum is of independent electrons on a finer mesh, with the empty bands raised by HSE06's shift. Tauc's line is fitted where α is 100,000 to 400,000 per cm. The index is at 1550 nm, from that spectrum alone. The index leaves out the defects' absorption, below the Tauc gap or under 0.25 eV in r²SCAN. A nearly gapless cell's index can be a fifth from the others'.", "check_against_measurements": {"summary": "Against measurements on chalcogenide films and glasses, this method's mean error, and its root-mean-square error in a change, were: density 3% low and 4% (32 cases, and 1 with no value); Young's modulus 14% low and 20% (32 cases); index 7% high and 11% (18 cases); dielectric constant κ 4% high and 24% (8 cases, and 2 with no value); Tauc gap 22% low and 29% (27 cases). Over amorphous materials of all sorts, they were 1% high and 2% for 50 bond lengths, and 1% high and 13% for 53 coordination numbers. Between like materials the Tauc gap did no better than predicting no change. There were too few cases to judge dielectric constant κ. No formation energy or thermal conductivity was compared.", "properties": {"density": {"bar": "met", "least_change_taken_as_resolved": "10%"}, "Young's modulus": {"bar": "missed, with an error in a change of 20%, against a bar of 13% and 44% for predicting no change", "least_change_taken_as_resolved": "22%"}, "refractive index": {"bar": "missed, with an error in a change of 11%, against a bar of 3.5% and 22% for predicting no change", "least_change_taken_as_resolved": "13%"}, "mean bond length": {"bar": "missed, with an error in a change of 2.7% among films, against a bar of 2% and 22% for predicting no change", "least_change_taken_as_resolved": "4%"}, "mean coordination number": {"bar": "missed, with an error in a change of 13% (15% among films), against a bar of 10% and 69% for predicting no change", "least_change_taken_as_resolved": "17%"}}, "failed": {"Tauc gap, between like materials": "an error in a change of 29%, against a bar of 9% and 24% for predicting no change"}}, "atoms_in_the_cell": {"As": 38, "Se": 29, "Te": 36}, "density_g_per_cm3": 4.997, "youngs_modulus_gpa": 17.344, "mean_coordination": 2.408, "mean_bond_length_angstrom": 2.557, "formation_energy_ev_per_atom": 0.048, "refractive_index": 3.609, "tauc_gap_ev": 0.866, "bulk_modulus_gpa": 15.03, "shear_modulus_gpa": 6.631, "hse06_gap_between_levels_at_gamma_ev": 1.163, "failures": ["It gave no response to a field. Its ε∞ was very uneven or far too large, as a level in the gap can make it, and is left out."], "structure_from_the_learned_potential": {"cubic_cell_side_angstrom": 14.708, "positions_angstrom": {"As": [[3.039, 9.506, 0.264], [0.546, 5.935, 9.371], [8.076, 8.588, 10.299], [1.393, 7.989, 5.533], [1.945, 11.578, 6.601], [8.434, 0.286, 6.73], [0.465, 6.392, 0.03], [5.596, 13.294, 12.728], [6.17, 7.042, 0.727], [8.501, 13.93, 0.153], [6.992, 2.298, 6.983], [8.287, 8.002, 12.687], [14.323, 9.913, 13.445], [5.163, 11.055, 2.546], [13.434, 10.517, 4.642], [6.456, 6.574, 6.077], [9.593, 14.674, 8.881], [10.748, 2.264, 11.654], [6.183, 2.17, 9.304], [7.026, 0.412, 11.923], [6.246, 10.257, 10.544], [4.672, 8.355, 10.075], [8.431, 10.357, 13.444], [8.599, 5.344, 5.684], [5.845, 7.806, 13.121], [10.869, 10.84, 7.108], [10.954, 9.256, 1.257], [9.376, 12.057, 3.685], [10.23, 1.792, 5.95], [0.61, 1.368, 6.28], [3.686, 4.643, 9.373], [5.706, 4.288, 3.444], [14.032, 8.308, 11.578], [3.42, 4.783, 13.68], [14.197, 5.103, 5.353], [14.649, 13.951, 14.006], [12.942, 14.381, 12.244], [4.154, 1.183, 5.174]], "Se": [[12.958, 14.627, 0.825], [0.849, 9.654, 3.902], [0.521, 2.232, 8.526], [1.986, 10.124, 12.877], [3.964, 6.093, 0.922], [6.513, 6.805, 9.711], [6.419, 14.497, 9.64], [4.964, 2.027, 3.042], [14.053, 6.135, 12.632], [11.007, 7.031, 0.316], [8.465, 4.074, 7.733], [4.892, 4.801, 5.676], [1.866, 4.578, 10.917], [3.039, 11.606, 1.524], [6.087, 13.611, 0.371], [10.855, 12.669, 5.57], [2.995, 14.004, 4.234], [6.582, 7.522, 3.848], [8.033, 3.73, 4.007], [8.922, 13.728, 12.405], [13.146, 2.051, 11.972], [5.205, 10.009, 13.976], [2.3, 2.687, 5.172], [7.615, 5.164, 0.318], [14.39, 8.582, 0.729], [3.821, 2.293, 8.802], [13.126, 11.686, 2.558], [2.176, 5.562, 7.647], [7.629, 10.931, 4.818]], "Te": [[1.526, 1.405, 14.135], [5.647, 4.562, 12.269], [8.065, 1.816, 0.223], [10.631, 0.762, 3.511], [13.461, 2.633, 4.891], [3.416, 14.642, 12.024], [4.716, 2.53, 14.013], [1.416, 10.05, 8.742], [4.314, 8.717, 3.6], [5.163, 12.557, 4.748], [6.558, 10.95, 8.029], [14.194, 14.0, 2.976], [11.394, 8.52, 11.285], [9.469, 9.053, 5.705], [9.325, 11.951, 9.054], [12.426, 6.155, 3.71], [3.024, 13.585, 7.957], [13.409, 4.074, 8.755], [11.514, 6.987, 6.318], [13.618, 11.173, 9.863], [14.196, 13.873, 9.986], [8.334, 9.757, 1.293], [4.256, 9.177, 7.584], [11.854, 0.651, 7.705], [13.903, 8.239, 7.188], [10.65, 2.354, 14.293], [11.06, 10.756, 13.743], [0.789, 2.847, 1.695], [13.443, 4.631, 1.075], [11.033, 6.216, 9.692], [3.006, 12.342, 10.469], [14.272, 12.573, 6.114], [9.527, 5.67, 1.997], [1.491, 5.936, 3.824], [8.088, 14.357, 3.411], [10.386, 4.814, 12.06]]}}, "structure_relaxed_by_dft": {"cubic_cell_side_angstrom": 14.788, "positions_angstrom": {"As": [[3.039, 9.56, 0.26], [0.335, 5.771, 9.429], [8.164, 8.605, 10.309], [1.434, 8.131, 5.468], [2.002, 11.583, 6.68], [8.514, 0.31, 6.808], [0.384, 6.626, 14.572], [5.431, 13.145, 12.806], [6.251, 7.08, 0.715], [8.518, 14.067, 0.0], [7.044, 2.306, 7.044], [8.383, 8.073, 12.736], [14.427, 10.056, 13.218], [5.221, 11.132, 2.571], [13.515, 10.537, 4.619], [6.56, 6.676, 6.023], [9.631, 14.581, 8.947], [10.996, 2.268, 11.873], [6.198, 2.157, 9.364], [6.818, 0.197, 11.927], [6.239, 10.181, 10.524], [4.727, 8.163, 10.286], [8.578, 10.444, 13.461], [8.724, 5.391, 5.807], [5.934, 7.851, 13.184], [10.819, 10.867, 7.112], [10.969, 9.434, 1.316], [9.41, 12.14, 3.678], [10.372, 1.758, 6.065], [0.633, 1.356, 6.129], [3.603, 4.684, 9.478], [5.9, 4.337, 3.471], [14.383, 8.278, 11.402], [3.408, 4.799, 13.877], [14.256, 5.133, 5.353], [0.034, 14.136, 14.492], [13.033, 14.498, 12.763], [4.237, 1.249, 5.177]], "Se": [[13.239, 0.25, 1.235], [0.813, 9.71, 3.77], [0.423, 2.033, 8.457], [2.093, 10.177, 12.9], [4.029, 6.164, 0.987], [6.659, 6.774, 9.746], [6.368, 14.548, 9.594], [5.032, 2.126, 3.053], [13.778, 6.312, 12.658], [11.044, 7.196, 0.36], [8.424, 4.113, 7.856], [5.021, 4.865, 5.662], [1.781, 4.635, 11.039], [3.125, 11.694, 1.484], [6.091, 13.655, 0.295], [10.921, 12.677, 5.576], [3.036, 14.174, 4.223], [6.666, 7.548, 3.769], [8.232, 3.759, 4.15], [8.881, 13.835, 12.406], [13.397, 2.05, 12.31], [5.261, 9.996, 14.183], [2.356, 2.766, 5.228], [7.711, 5.206, 0.37], [14.342, 8.814, 0.483], [3.828, 2.335, 8.858], [13.13, 11.863, 2.628], [2.037, 5.511, 7.75], [7.688, 11.05, 4.903]], "Te": [[1.623, 1.478, 14.255], [5.567, 4.657, 12.333], [8.112, 1.875, 0.17], [10.622, 0.843, 3.546], [13.58, 2.657, 4.768], [3.347, 14.657, 12.112], [4.826, 2.611, 14.106], [1.563, 10.029, 8.855], [4.426, 8.86, 3.81], [5.124, 12.7, 4.732], [6.251, 10.718, 7.951], [14.271, 14.053, 3.385], [11.919, 8.583, 10.379], [9.449, 9.123, 5.63], [9.102, 11.87, 8.932], [12.461, 6.3, 3.798], [2.866, 13.737, 7.964], [13.394, 3.834, 8.768], [11.605, 7.071, 6.409], [13.71, 11.337, 9.813], [14.105, 14.009, 10.408], [8.347, 9.878, 1.231], [4.095, 8.738, 7.742], [11.883, 0.447, 7.796], [14.11, 8.282, 7.173], [10.756, 2.342, 14.51], [11.17, 10.809, 13.858], [1.058, 3.229, 1.591], [13.65, 4.833, 1.017], [10.967, 6.019, 9.755], [2.904, 12.425, 10.451], [14.377, 12.488, 6.247], [9.633, 5.808, 2.02], [1.534, 5.969, 3.927], [8.137, 14.434, 3.401], [10.358, 4.774, 12.223]]}}, "run_times": ["melt and quench on a learned NEP in LAMMPS, and an anneal on PET-MAD-S 1.6, 6 runs (97 to 103 atoms): 909 to 1,019 s each on 4 vCPUs (AMD EPYC).", "r²SCAN+rVV10 relaxation in VASP, 6 runs (97 to 103 atoms): 550 to 4,424 s each on 16 vCPUs (AMD EPYC, Intel Xeon).", "r²SCAN response to a field in VASP, 4 runs (97 to 103 atoms): 1,950 to 2,925 s each on 16 vCPUs (AMD EPYC, Intel Xeon).", "r²SCAN+rVV10 force constants in VASP, 4 runs (97 to 103 atoms): 756 to 966 s each on 16 vCPUs (AMD EPYC).", "r²SCAN+rVV10 elastic constants in VASP, 6 runs (97 to 103 atoms): 542 to 1,889 s each on 16 vCPUs (AMD EPYC, Intel Xeon).", "HSE06 levels in VASP, 4 runs (97 to 103 atoms): 151 to 319 s each on 16 vCPUs (AMD EPYC, Intel Xeon).", "r²SCAN optical spectrum in VASP, 4 runs (97 to 103 atoms): 415 to 866 s each on 16 vCPUs (AMD EPYC, Intel Xeon)."]}